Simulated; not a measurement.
{"formula": "LuNi4Cd", "space_group": "F-43m", "property": "surface energy and work function", "of": {"face": "(1 1 1)", "terminations": ["half a plane of Cd, with Ni at 0.49 Å beneath it as cut", "half a plane of Cd, with 3 Ni at 1.49 Å beneath it as cut"]}, "method": {"name": "r²SCAN on a slab", "program": "dft", "known_error": "In our r²SCAN tests, work functions were 0.2 eV too low on average and up to 0.7 (37 faces of 16 crystals), and five elements' mean surface energies within 21% of measurement; compounds' are untested."}, "notes": ["The slab has no spin, so any moment that Ni would take up at the face is left out.", "The surface stress is rough: in our test on one face of a metal, it went from 0.8 to 1.9 N/m with the mesh and the thickness.", "The cut leaves half of one plane on each side, and a face that ends in a whole plane can have very different values.", "The cut breaks 29.1 Ni–Cd (2.86 Å), 14.5 Lu–Ni (2.86 Å), 14.5 Ni–Ni (2.42 Å) and 9.7 Lu–Cd (2.99 Å) bonds per nm², for the two new faces together.", "The slab's two sides differ, so its energy and stress are their means, and any pair of numbers is in the order of the terminations.", "The slab is bare and stoichiometric. A learned potential (PET-OMat) chose its cut and starting positions, from which r²SCAN relaxed it, with its middle held. A reconstruction may have been missed, and no other thickness was tried."], "caution": "The crystal's structure or ground state is in some doubt; see the notes after the results.", "values": {"mean_surface_energy_J_per_m2": 1.96, "work_function_eV": [4.07, 4.25], "mean_tensile_surface_stress_averaged_over_directions_N_per_m": 1.7, "outer_atoms_move_out_from_slab_middle_A": [{"Cd": 0.0}, {"Cd": -0.11}]}, "structure": {"cell": {"a": 6.901}, "sites": [["Lu", "4a", 0, 0, 0], ["Ni", "16e", 0.6242, 0.6242, 0.6242], ["Cd", "4c", 0.25, 0.25, 0.25]], "relaxed_in": "r²SCAN", "starting_structure": "a calculated one from the Materials Project", "slab": {"atoms": 36, "thickness_A": 12.0, "surface_cell": {"a": 4.88, "b": 8.45, "gamma": 90.0}}}, "ground_state": {"method": "r²SCAN", "program": "dft", "energy_above_hull_meV_per_atom": 0, "magnetic_order": "none", "kind_of_order_is_decided_in_this_method": false}, "notes_on_the_results": {"notes": ["Another cut of this face gives 1.94 J/m², as the mean of its two sides.", "The remaining notes are on the crystal's structure and ground state.", "A rougher run with a net moment of 1 μB held in the primitive cell lay 6.2 meV per atom lower, so a state with moments probably lies lower."]}, "run_times": {"this_property": ["The learned potential PET-OMat, first guess at the structure, which DFT may not use (6 atoms): 13 s on 4 vCPUs (AMD EPYC).", "The learned potential PET-OMat, screening and relaxations of candidate slabs, 3 runs (at most 96 atoms): from 29 s (1 face) to 3.2 min (7 faces) on 16 vCPUs, summing to 4.2 min.", "r²SCAN relaxation in a fixed cell, 8 runs (cell with vacuum, 4 steps): from 17 s (18 atoms, 64 k-points) to 2.6 min (60 atoms, 24 k-points) on 16 vCPUs, summing to 11 min.", "r²SCAN single point, 11 runs: from 21 s (18 atoms, 144 k-points, cell with vacuum) to 4.3 min (60 atoms, 48 k-points, cell with vacuum) on 16 vCPUs, summing to 19 min.", "r²SCAN single point, 3 runs (6 atoms): from 70 s (2,448 k-points) to 2.1 min (2,592 k-points) on 4 vCPUs (AMD EPYC), summing to 4.7 min.", "Together these used 9.5 vCPU-hours.", "These runs were for 8 cuts of its faces together."]}}